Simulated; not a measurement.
{"formula": "Mn3Al2Si3O12", "space_group": "Ia-3d", "property": "the elastic constants, and the bulk, shear and Young's moduli", "method": {"name": "small strains, starting from the crystal as relaxed in PBE", "program": "our DFT code", "run_in": "PBE", "as_run": ["Our DFT code strained the relaxed crystal, in PBE."], "in_general": "The cell is strained slightly along each independent direction, its atoms are relaxed, and the elastic constants are read from the stresses, in the ground state's own method and magnetic order. The moduli are Hill's means for a dense polycrystal at 0 K. They say how a perfect crystal gives at first, and nothing of when it yields or breaks. Our DFT code, VASP or ABINIT gives the forces and stresses, and our own scripts fit the constants to them. Outside our DFT code they also relax the atoms, and they correct VASP's stress for its cutoff."}, "notes": ["Our DFT code strained the relaxed crystal, in PBE."], "values": {"bulk_modulus_in_GPa": 157, "shear_modulus_in_GPa": 80, "Young's_modulus_in_GPa": 205}, "structure": {"cell": {"a": 11.728}, "sites": [["Mn", "24c", 0.125, 0, 0.25], ["Al", "16a", 0, 0, 0], ["Si", "24d", 0.375, 0, 0.25], ["O", "96h", 0.0346, 0.0471, 0.6524]], "relaxed_in": "PBE", "starting_structure": "a measured one from the Crystallography Open Database"}, "notes_on_the_results": {"notes": ["Elastic constants in GPa (atoms relaxed under strains of about 1%, averaged over magnetic domains): C₁₁ = 268, C₁₂ = 102, C₄₄ = 77.7.", "A polycrystal, by Hill's mean: bulk modulus 157 GPa, shear modulus 79.8 GPa, Young's modulus 205 GPa, Poisson's ratio 0.28."]}, "run_times": {"this_calculation": ["Our DFT code, PBE relaxation in a fixed cell for the elastic constants, 5 runs (80 atoms, 3×3×3 k-mesh, spin-polarised): from 67 s (4 steps) to 3.9 min (5 steps) on 16 vCPUs, summing to 12 min."]}}